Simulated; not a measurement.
{"material": "amorphous Ta₀.₈Si₀.₂O₂.₄ on GaN", "family": "amorphous insulators on GaN and silicon carbide", "design": {"channel": "GaN", "host": "Ta", "guest": "Si", "share": 0.2, "nitrogen": 0}, "what": "one periodic stack of amorphous Ta₀.₈Si₀.₂O₂.₄ and GaN(0001), with two interfaces", "formula": "Ga120Ta24H18N120O81Si6", "method": "Quenched from the melt with the learned potential PET-MAD, and partly relaxed in r²SCAN with the channel's inner planes held. The barriers use this stack's line-up, HSE06 edges for the channel, and dielectric-dependent PBE0 edges for the vibrating glass. The channel is two mirrored halves, whose backs are capped with hydrogen and face each other across a gap.", "check_against_measurements": {"summary": "Barriers for holes were compared with 18 photoemission values from three groups, mostly of simple oxides on GaN. A change of insulator within one group's values was 0.63 eV off, against 1.03 eV for predicting no change, but among the metal oxides alone it was hardly better than predicting no change. Barriers for electrons failed the same check (1.6 eV off, no better than no change), and oxynitrides, the interface's own dipole and the other properties are unchecked.", "properties": {"barrier for holes": {"bar": "missed, with an error in a change of 0.63 eV, where 0.5 was allowed and predicting no change gives 1.03", "least_change_taken_as_resolved": "0.65 eV"}}, "failed": {"barrier for electrons": "an error in a change of 1.63 eV, against a bar of 0.50 and 1.60 for predicting no change"}}, "known_limit": "Against 12 measured cases on GaN and SiC, ten of this method's conduction edges were within about 0.8 eV, as often high as low. MgO's was about 3 eV too low, and that of an oxide of Al and Ti 1.5 eV too high. So a change in the barrier for electrons between insulators was no better than predicting none.", "caveats": ["By our own rule, a cell is partly crystallised if its cations' strongest Bragg peak is over half a perfect crystal's. Glassy ones have 0.15 to 0.4 of it, and some lie between.", "The hybrid's gaps of these glasses can miss those of real films by about 2 eV either way. Silica's is 9.9 eV against a measured 8.9 (Afanas'ev and Stesmans, 2000), and MgO's barriers on GaN are 2.3 eV for holes and 0.1 for electrons, against a measured 1.2 and 2.8 (Supardan and colleagues, 2019)."], "against_photoemission": "This very pair wasn't compared. In the check's Ta₂O₅ on GaN, the insulator's conduction edge over the channel's valence edge is 0.78 eV above one group's measured value, and the barrier for holes is 0.44 eV above one group's measured value. This design may miss by another amount.", "quench_ps": 13.8, "partly_crystallised": false, "strongest_bragg_peak_of_the_cations": 0.295, "barriers_ev": {"electrons": 1.336, "holes": 1.565}, "r2scan_gap_at_one_k_point_ev": 2.188, "largest_force_left_ev_angstrom": 0.336, "structure_from_learned_potential": {"lattice_angstrom": [[9.567, 5.524, 0.0], [-9.567, 5.524, 0.0], [0.0, 0.0, 47.715]], "sites_fractional": [["Ga", 0.9971, 0.4961, 0.5896], ["Ga", 0.163, 0.8357, 0.5842], ["Ga", 0.9976, 0.9999, 0.5863], ["Ga", 0.1681, 0.334, 0.5868], ["Ga", 0.326, 0.665, 0.5844], ["Ga", 0.3312, 0.1653, 0.5868], ["Ga", 0.5017, 0.5037, 0.5882], ["Ga", 0.6562, 0.8308, 0.5896], ["Ga", 0.4908, 0.9947, 0.5888], ["Ga", 0.6602, 0.3281, 0.5903], ["Ga", 0.8383, 0.666, 0.5882], ["Ga", 0.8305, 0.1657, 0.5879], ["N", 0.1554, 0.6627, 0.5735], ["N", 0.3317, 0.0003, 0.5729], ["N", 0.1667, 0.1682, 0.5738], ["N", 0.3344, 0.5002, 0.5741], ["N", 0.4949, 0.8328, 0.5733], ["N", 0.4992, 0.3352, 0.5754], ["N", 0.6709, 0.6703, 0.5761], ["N", 0.8255, 0.9969, 0.5755], ["N", 0.6608, 0.1625, 0.5761], ["N", 0.8282, 0.4917, 0.5758], ["N", 0.9953, 0.8338, 0.5729], ["N", 0.9989, 0.333, 0.5747], ["Ga", 0.1643, 0.6654, 0.5329], ["Ga", 0.3341, 0.0003, 0.5328], ["Ga", 0.1671, 0.1669, 0.5332], ["Ga", 0.3339, 0.4996, 0.5332], ["Ga", 0.5003, 0.8343, 0.5332], ["Ga", 0.5006, 0.3338, 0.5341], ["Ga", 0.6679, 0.6679, 0.5344], ["Ga", 0.8315, 0.9992, 0.5341], ["Ga", 0.6655, 0.1661, 0.5344], ["Ga", 0.8327, 0.4983, 0.5344], ["Ga", 0.9988, 0.8332, 0.5327], ["Ga", 0.9998, 0.3339, 0.5337], ["N", 0.0, 0.5, 0.5202], ["N", 0.1667, 0.8333, 0.5202], ["N", 0.0, 0.0, 0.5202], ["N", 0.1667, 0.3333, 0.5202], ["N", 0.3333, 0.6667, 0.5202], ["N", 0.3333, 0.1667, 0.5202], ["N", 0.5, 0.5, 0.5202], ["N", 0.6667, 0.8333, 0.5202], ["N", 0.5, 0.0, 0.5202], ["N", 0.6667, 0.3333, 0.5202], ["N", 0.8333, 0.6667, 0.5202], ["N", 0.8333, 0.1667, 0.5202], ["Ga", 0.0, 0.5, 0.4792], ["Ga", 0.1667, 0.8333, 0.4792], ["Ga", 0.0, 0.0, 0.4792], ["Ga", 0.1667, 0.3333, 0.4792], ["Ga", 0.3333, 0.6667, 0.4792], ["Ga", 0.3333, 0.1667, 0.4792], ["Ga", 0.5, 0.5, 0.4792], ["Ga", 0.6667, 0.8333, 0.4792], ["Ga", 0.5, 0.0, 0.4792], ["Ga", 0.6667, 0.3333, 0.4792], ["Ga", 0.8333, 0.6667, 0.4792], ["Ga", 0.8333, 0.1667, 0.4792], ["N", 0.1667, 0.6667, 0.4657], ["N", 0.3333, 1.0, 0.4657], ["N", 0.1667, 0.1667, 0.4657], ["N", 0.3333, 0.5, 0.4657], ["N", 0.5, 0.8333, 0.4657], ["N", 0.5, 0.3333, 0.4657], ["N", 0.6667, 0.6667, 0.4657], ["N", 0.8333, 1.0, 0.4657], ["N", 0.6667, 0.1667, 0.4657], ["N", 0.8333, 0.5, 0.4657], ["N", 0.0, 0.8333, 0.4657], ["N", 1.0, 0.3333, 0.4657], ["Ga", 0.1667, 0.6667, 0.4247], ["Ga", 0.3333, 1.0, 0.4247], ["Ga", 0.1667, 0.1667, 0.4247], ["Ga", 0.3333, 0.5, 0.4247], ["Ga", 0.5, 0.8333, 0.4247], ["Ga", 0.5, 0.3333, 0.4247], ["Ga", 0.6667, 0.6667, 0.4247], ["Ga", 0.8333, 1.0, 0.4247], ["Ga", 0.6667, 0.1667, 0.4247], ["Ga", 0.8333, 0.5, 0.4247], ["Ga", 0.0, 0.8333, 0.4247], ["Ga", 1.0, 0.3333, 0.4247], ["N", 0.0, 0.5, 0.4113], ["N", 0.1667, 0.8333, 0.4113], ["N", 0.0, 0.0, 0.4113], ["N", 0.1667, 0.3333, 0.4113], ["N", 0.3333, 0.6667, 0.4113], ["N", 0.3333, 0.1667, 0.4113], ["N", 0.5, 0.5, 0.4113], ["N", 0.6667, 0.8333, 0.4113], ["N", 0.5, 0.0, 0.4113], ["N", 0.6667, 0.3333, 0.4113], ["N", 0.8333, 0.6667, 0.4113], ["N", 0.8333, 0.1667, 0.4113], ["Ga", 0.0, 0.5, 0.3703], ["Ga", 0.1667, 0.8333, 0.3703], ["Ga", 0.0, 0.0, 0.3703], ["Ga", 0.1667, 0.3333, 0.3703], ["Ga", 0.3333, 0.6667, 0.3703], ["Ga", 0.3333, 0.1667, 0.3703], ["Ga", 0.5, 0.5, 0.3703], ["Ga", 0.6667, 0.8333, 0.3703], ["Ga", 0.5, 0.0, 0.3703], ["Ga", 0.6667, 0.3333, 0.3703], ["Ga", 0.8333, 0.6667, 0.3703], ["Ga", 0.8333, 0.1667, 0.3703], ["N", 0.1667, 0.6667, 0.3569], ["N", 0.3333, 1.0, 0.3569], ["N", 0.1667, 0.1667, 0.3569], ["N", 0.3333, 0.5, 0.3569], ["N", 0.5, 0.8333, 0.3569], ["N", 0.5, 0.3333, 0.3569], ["N", 0.6667, 0.6667, 0.3569], ["N", 0.8333, 1.0, 0.3569], ["N", 0.6667, 0.1667, 0.3569], ["N", 0.8333, 0.5, 0.3569], ["N", 0.0, 0.8333, 0.3569], ["N", 1.0, 0.3333, 0.3569], ["H", 0.3333, 1.0, 0.3355], ["H", 0.1667, 0.1667, 0.3355], ["H", 0.3333, 0.5, 0.3355], ["H", 0.5, 0.8333, 0.3355], ["H", 0.6667, 0.6667, 0.3355], ["H", 0.6667, 0.1667, 0.3355], ["H", 0.8333, 0.5, 0.3355], ["H", 0.0, 0.8333, 0.3355], ["H", 1.0, 0.3333, 0.3355], ["Ga", 0.002, 0.5065, 0.0021], ["Ga", 0.1703, 0.8366, 0.001], ["Ga", 0.0054, 0.0039, 0.9977], ["Ga", 0.1629, 0.3398, 0.9973], ["Ga", 0.3337, 0.6744, 0.9979], ["Ga", 0.332, 0.1695, 0.0022], ["Ga", 0.5043, 0.5065, 0.0004], ["Ga", 0.6668, 0.8396, 0.001], ["Ga", 0.5044, 0.0085, 0.9996], ["Ga", 0.6685, 0.3376, 0.0021], ["Ga", 0.8364, 0.6701, 0.0006], ["Ga", 0.8359, 0.1764, 0.9995], ["N", 0.1704, 0.6713, 0.0146], ["N", 0.3365, 0.0055, 0.0139], ["N", 0.1653, 0.1733, 0.0125], ["N", 0.3351, 0.5056, 0.011], ["N", 0.5003, 0.8388, 0.0131], ["N", 0.5001, 0.3388, 0.0141], ["N", 0.6688, 0.6722, 0.0138], ["N", 0.838, 0.0066, 0.0114], ["N", 0.6699, 0.1724, 0.0148], ["N", 0.8334, 0.5048, 0.0144], ["N", 0.0024, 0.838, 0.0131], ["N", 0.0011, 0.3383, 0.0144], ["Ga", 0.1678, 0.6673, 0.0547], ["Ga", 0.3343, 0.0005, 0.0545], ["Ga", 0.1656, 0.1679, 0.0537], ["Ga", 0.3328, 0.5006, 0.0531], ["Ga", 0.4993, 0.8337, 0.054], ["Ga", 0.5002, 0.3343, 0.0548], ["Ga", 0.6669, 0.6671, 0.0545], ["Ga", 0.8347, 0.0015, 0.0535], ["Ga", 0.6673, 0.167, 0.0548], ["Ga", 0.8335, 0.5006, 0.0549], ["Ga", 0.0005, 0.8343, 0.0541], ["Ga", 0.0003, 0.3336, 0.0544], ["N", 0.0, 0.5, 0.0678], ["N", 0.1667, 0.8333, 0.0678], ["N", 0.0, 0.0, 0.0678], ["N", 0.1667, 0.3333, 0.0678], ["N", 0.3333, 0.6667, 0.0678], ["N", 0.3333, 0.1667, 0.0678], ["N", 0.5, 0.5, 0.0678], ["N", 0.6667, 0.8333, 0.0678], ["N", 0.5, 0.0, 0.0678], ["N", 0.6667, 0.3333, 0.0678], ["N", 0.8333, 0.6667, 0.0678], ["N", 0.8333, 0.1667, 0.0678], ["Ga", 0.0, 0.5, 0.1089], ["Ga", 0.1667, 0.8333, 0.1089], ["Ga", 0.0, 0.0, 0.1089], ["Ga", 0.1667, 0.3333, 0.1089], ["Ga", 0.3333, 0.6667, 0.1089], ["Ga", 0.3333, 0.1667, 0.1089], ["Ga", 0.5, 0.5, 0.1089], ["Ga", 0.6667, 0.8333, 0.1089], ["Ga", 0.5, 0.0, 0.1089], ["Ga", 0.6667, 0.3333, 0.1089], ["Ga", 0.8333, 0.6667, 0.1089], ["Ga", 0.8333, 0.1667, 0.1089], ["N", 0.1667, 0.6667, 0.1223], ["N", 0.3333, 1.0, 0.1223], ["N", 0.1667, 0.1667, 0.1223], ["N", 0.3333, 0.5, 0.1223], ["N", 0.5, 0.8333, 0.1223], ["N", 0.5, 0.3333, 0.1223], ["N", 0.6667, 0.6667, 0.1223], ["N", 0.8333, 1.0, 0.1223], ["N", 0.6667, 0.1667, 0.1223], ["N", 0.8333, 0.5, 0.1223], ["N", 0.0, 0.8333, 0.1223], ["N", 1.0, 0.3333, 0.1223], ["Ga", 0.1667, 0.6667, 0.1633], ["Ga", 0.3333, 1.0, 0.1633], ["Ga", 0.1667, 0.1667, 0.1633], ["Ga", 0.3333, 0.5, 0.1633], ["Ga", 0.5, 0.8333, 0.1633], ["Ga", 0.5, 0.3333, 0.1633], ["Ga", 0.6667, 0.6667, 0.1633], ["Ga", 0.8333, 1.0, 0.1633], ["Ga", 0.6667, 0.1667, 0.1633], ["Ga", 0.8333, 0.5, 0.1633], ["Ga", 0.0, 0.8333, 0.1633], ["Ga", 1.0, 0.3333, 0.1633], ["N", 0.0, 0.5, 0.1767], ["N", 0.1667, 0.8333, 0.1767], ["N", 0.0, 0.0, 0.1767], ["N", 0.1667, 0.3333, 0.1767], ["N", 0.3333, 0.6667, 0.1767], ["N", 0.3333, 0.1667, 0.1767], ["N", 0.5, 0.5, 0.1767], ["N", 0.6667, 0.8333, 0.1767], ["N", 0.5, 0.0, 0.1767], ["N", 0.6667, 0.3333, 0.1767], ["N", 0.8333, 0.6667, 0.1767], ["N", 0.8333, 0.1667, 0.1767], ["Ga", 0.0, 0.5, 0.2177], ["Ga", 0.1667, 0.8333, 0.2177], ["Ga", 0.0, 0.0, 0.2177], ["Ga", 0.1667, 0.3333, 0.2177], ["Ga", 0.3333, 0.6667, 0.2177], ["Ga", 0.3333, 0.1667, 0.2177], ["Ga", 0.5, 0.5, 0.2177], ["Ga", 0.6667, 0.8333, 0.2177], ["Ga", 0.5, 0.0, 0.2177], ["Ga", 0.6667, 0.3333, 0.2177], ["Ga", 0.8333, 0.6667, 0.2177], ["Ga", 0.8333, 0.1667, 0.2177], ["N", 0.1667, 0.6667, 0.2311], ["N", 0.3333, 1.0, 0.2311], ["N", 0.1667, 0.1667, 0.2311], ["N", 0.3333, 0.5, 0.2311], ["N", 0.5, 0.8333, 0.2311], ["N", 0.5, 0.3333, 0.2311], ["N", 0.6667, 0.6667, 0.2311], ["N", 0.8333, 1.0, 0.2311], ["N", 0.6667, 0.1667, 0.2311], ["N", 0.8333, 0.5, 0.2311], ["N", 0.0, 0.8333, 0.2311], ["N", 1.0, 0.3333, 0.2311], ["H", 0.3333, 1.0, 0.2525], ["H", 0.1667, 0.1667, 0.2525], ["H", 0.3333, 0.5, 0.2525], ["H", 0.5, 0.8333, 0.2525], ["H", 0.6667, 0.6667, 0.2525], ["H", 0.6667, 0.1667, 0.2525], ["H", 0.8333, 0.5, 0.2525], ["H", 0.0, 0.8333, 0.2525], ["H", 1.0, 0.3333, 0.2525], ["O", 0.6876, 0.2733, 0.6928], ["Ta", 0.3838, 0.346, 0.8748], ["O", 0.0076, 0.1472, 0.6682], ["O", 0.8329, 0.3481, 0.9206], ["O", 0.5481, 0.0506, 0.9629], ["O", 0.6041, 0.1152, 0.7813], ["O", 0.8383, 0.2187, 0.9618], ["O", 0.6366, 0.6792, 0.6915], ["O", 0.3807, 0.3536, 0.9133], ["O", 0.0056, 0.8927, 0.764], ["O", 0.8088, 0.5918, 0.7233], ["Ta", 0.4851, 0.3212, 0.9431], ["O", 0.0095, 0.3751, 0.6861], ["Ta", 0.0509, 0.6771, 0.6459], ["O", 0.8799, 0.8603, 0.665], ["O", 0.9135, 0.4249, 0.7397], ["Ta", 0.0318, 0.9427, 0.9227], ["O", 0.3732, 0.175, 0.8687], ["O", 0.3775, 0.8528, 0.7942], ["O", 0.7306, 0.9507, 0.756], ["O", 0.351, 0.5373, 0.8713], ["O", 0.0053, 0.1942, 0.7382], ["Ta", 0.0337, 0.2047, 0.8736], ["O", 0.0781, 0.0768, 0.893], ["O", 0.256, 0.801, 0.6637], ["O", 0.5134, 0.6538, 0.8279], ["O", 0.4466, 0.102, 0.6784], ["Ta", 0.5559, 0.9329, 0.7752], ["O", 0.0171, 0.4936, 0.6321], ["O", 0.2919, 0.95, 0.8366], ["Si", 0.0104, 0.0085, 0.6561], ["O", 0.5374, 0.5106, 0.9596], ["O", 0.8797, 0.8817, 0.7198], ["O", 0.5946, 0.6346, 0.9068], ["O", 0.0044, 0.5263, 0.9645], ["O", 0.4356, 0.35, 0.6741], ["O", 0.395, 0.618, 0.6681], ["O", 0.503, 0.2012, 0.8231], ["O", 0.6546, 0.8168, 0.9621], ["O", 0.1574, 0.8503, 0.6228], ["Si", 0.2523, 0.8191, 0.8163], ["O", 0.8569, 0.2019, 0.6265], ["O", 0.7514, 0.7988, 0.8557], ["O", 0.5464, 0.9217, 0.6787], ["O", 0.2968, 0.6697, 0.6216], ["Si", 0.8225, 0.5051, 0.7489], ["O", 0.9355, 0.0463, 0.7929], ["O", 0.3803, 0.1571, 0.7647], ["O", 0.0427, 0.3799, 0.8541], ["O", 0.5178, 0.0449, 0.8658], ["Ta", 0.9237, 0.2856, 0.7192], ["Ta", 0.3007, 0.9965, 0.6499], ["O", 0.492, 0.7047, 0.7702], ["Ta", 0.5972, 0.324, 0.6658], ["Ta", 0.4478, 0.5625, 0.795], ["O", 0.1322, 0.5728, 0.9172], ["Ta", 0.5125, 0.5411, 0.6649], ["O", 0.6472, 0.3341, 0.9634], ["O", 0.7659, 0.1194, 0.7112], ["O", 0.6763, 0.3738, 0.7578], ["O", 0.5409, 0.23, 0.9176], ["Ta", 0.8251, 0.7283, 0.6956], ["O", 0.0146, 0.2746, 0.9063], ["O", 0.3406, 0.1395, 0.6246], ["Si", 0.5185, 0.948, 0.8914], ["O", 0.1645, 0.3473, 0.6258], ["O", 0.9724, 0.6856, 0.679], ["O", 0.8967, 0.6146, 0.7742], ["O", 0.5209, 0.5271, 0.6266], ["O", 0.4468, 0.9631, 0.6272], ["O", 0.6951, 0.5179, 0.6679], ["O", 0.5342, 0.8227, 0.8774], ["O", 0.8214, 0.6737, 0.962], ["O", 0.1283, 0.3567, 0.9603], ["Ta", 0.2308, 0.753, 0.9348], ["O", 0.866, 0.7904, 0.8089], ["O", 0.5901, 0.8167, 0.6265], ["O", 0.2548, 0.4701, 0.8065], ["O", 0.3762, 0.8739, 0.91], ["O", 0.3276, 0.7012, 0.9599], ["Ta", 0.6918, 0.6993, 0.9421], ["O", 0.2251, 0.6804, 0.835], ["Ta", 0.4323, 0.7871, 0.647], ["Ta", 0.2185, 0.5107, 0.8434], ["O", 0.5499, 0.4821, 0.8609], ["O", 0.5011, 0.9641, 0.7357], ["O", 0.889, 0.0763, 0.8504], ["O", 0.1094, 0.7866, 0.8013], ["O", 0.641, 0.3056, 0.6294], ["Ta", 0.5297, 0.2581, 0.784], ["O", 0.5034, 0.4299, 0.7891], ["O", 0.0348, 0.0035, 0.9591], ["O", 0.1512, 0.0078, 0.6671], ["O", 0.0108, 0.0261, 0.6231], ["O", 0.9043, 0.6578, 0.6235], ["Ta", 0.5718, 0.059, 0.7025], ["O", 0.8421, 0.832, 0.9174], ["O", 0.6604, 0.9201, 0.8086], ["O", 0.1089, 0.8348, 0.9145], ["O", 0.3407, 0.1897, 0.9633], ["Si", 0.4248, 0.0918, 0.8481], ["Ta", 0.819, 0.9286, 0.8228], ["Ta", 0.6764, 0.187, 0.9374], ["O", 0.6537, 0.0495, 0.91], ["Ta", 0.5747, 0.6797, 0.8694], ["O", 0.1902, 0.843, 0.9635], ["Ta", 0.9155, 0.9999, 0.7532], ["Ta", 0.0126, 0.3004, 0.648], ["O", 0.2126, 0.2915, 0.8542], ["Ta", 0.0109, 0.4021, 0.9381], ["Si", 0.9704, 0.7726, 0.7872]]}, "structure_after_r2scan": {"lattice_angstrom": [[9.567, 5.524, 0.0], [-9.567, 5.524, 0.0], [0.0, 0.0, 47.715]], "sites_fractional": [["Ga", 0.9923, 0.5048, 0.5869], ["Ga", 0.1659, 0.8325, 0.5862], ["Ga", 0.9994, 0.9973, 0.5866], ["Ga", 0.1689, 0.332, 0.5881], ["Ga", 0.327, 0.663, 0.5861], ["Ga", 0.3318, 0.1621, 0.5885], ["Ga", 0.5069, 0.5019, 0.5892], ["Ga", 0.662, 0.8296, 0.5883], ["Ga", 0.4944, 0.9921, 0.5892], ["Ga", 0.6595, 0.323, 0.5891], ["Ga", 0.8452, 0.6596, 0.5875], ["Ga", 0.8343, 0.167, 0.5893], ["N", 0.1624, 0.6644, 0.5729], ["N", 0.3336, 0.9984, 0.5739], ["N", 0.1677, 0.1659, 0.5743], ["N", 0.3373, 0.499, 0.5755], ["N", 0.4963, 0.8291, 0.5738], ["N", 0.4976, 0.3309, 0.5757], ["N", 0.6761, 0.6681, 0.5761], ["N", 0.8304, 0.9984, 0.5756], ["N", 0.6638, 0.1588, 0.5759], ["N", 0.8195, 0.486, 0.5729], ["N", 0.9993, 0.8305, 0.5735], ["N", 0.0014, 0.3377, 0.5759], ["Ga", 0.1662, 0.6666, 0.5328], ["Ga", 0.334, 0.0001, 0.5335], ["Ga", 0.1677, 0.1669, 0.5336], ["Ga", 0.3342, 0.4997, 0.534], ["Ga", 0.4997, 0.8337, 0.5335], ["Ga", 0.4999, 0.3331, 0.5343], ["Ga", 0.6684, 0.6672, 0.5343], ["Ga", 0.8324, 0.9998, 0.5341], ["Ga", 0.6661, 0.1654, 0.5344], ["Ga", 0.8311, 0.4979, 0.5328], ["Ga", 0.9998, 0.8329, 0.5331], ["Ga", 0.0002, 0.3341, 0.5342], ["N", 0.0, 0.5, 0.5202], ["N", 0.1667, 0.8333, 0.5202], ["N", 0.0, 0.0, 0.5202], ["N", 0.1667, 0.3333, 0.5202], ["N", 0.3333, 0.6667, 0.5202], ["N", 0.3333, 0.1667, 0.5202], ["N", 0.5, 0.5, 0.5202], ["N", 0.6667, 0.8333, 0.5202], ["N", 0.5, 0.0, 0.5202], ["N", 0.6667, 0.3333, 0.5202], ["N", 0.8333, 0.6667, 0.5202], ["N", 0.8333, 0.1667, 0.5202], ["Ga", 0.0, 0.5, 0.4792], ["Ga", 0.1667, 0.8333, 0.4792], ["Ga", 0.0, 0.0, 0.4792], ["Ga", 0.1667, 0.3333, 0.4792], ["Ga", 0.3333, 0.6667, 0.4792], ["Ga", 0.3333, 0.1667, 0.4792], ["Ga", 0.5, 0.5, 0.4792], ["Ga", 0.6667, 0.8333, 0.4792], ["Ga", 0.5, 0.0, 0.4792], ["Ga", 0.6667, 0.3333, 0.4792], ["Ga", 0.8333, 0.6667, 0.4792], ["Ga", 0.8333, 0.1667, 0.4792], ["N", 0.1667, 0.6667, 0.4657], ["N", 0.3333, 1.0, 0.4657], ["N", 0.1667, 0.1667, 0.4657], ["N", 0.3333, 0.5, 0.4657], ["N", 0.5, 0.8333, 0.4657], ["N", 0.5, 0.3333, 0.4657], ["N", 0.6667, 0.6667, 0.4657], ["N", 0.8333, 1.0, 0.4657], ["N", 0.6667, 0.1667, 0.4657], ["N", 0.8333, 0.5, 0.4657], ["N", 0.0, 0.8333, 0.4657], ["N", 1.0, 0.3333, 0.4657], ["Ga", 0.1667, 0.6667, 0.4247], ["Ga", 0.3333, 1.0, 0.4247], ["Ga", 0.1667, 0.1667, 0.4247], ["Ga", 0.3333, 0.5, 0.4247], ["Ga", 0.5, 0.8333, 0.4247], ["Ga", 0.5, 0.3333, 0.4247], ["Ga", 0.6667, 0.6667, 0.4247], ["Ga", 0.8333, 1.0, 0.4247], ["Ga", 0.6667, 0.1667, 0.4247], ["Ga", 0.8333, 0.5, 0.4247], ["Ga", 0.0, 0.8333, 0.4247], ["Ga", 1.0, 0.3333, 0.4247], ["N", 0.0, 0.5, 0.4113], ["N", 0.1667, 0.8333, 0.4113], ["N", 0.0, 0.0, 0.4113], ["N", 0.1667, 0.3333, 0.4113], ["N", 0.3333, 0.6667, 0.4113], ["N", 0.3333, 0.1667, 0.4113], ["N", 0.5, 0.5, 0.4113], ["N", 0.6667, 0.8333, 0.4113], ["N", 0.5, 0.0, 0.4113], ["N", 0.6667, 0.3333, 0.4113], ["N", 0.8333, 0.6667, 0.4113], ["N", 0.8333, 0.1667, 0.4113], ["Ga", 0.0, 0.5, 0.3703], ["Ga", 0.1667, 0.8333, 0.3703], ["Ga", 0.0, 0.0, 0.3703], ["Ga", 0.1667, 0.3333, 0.3703], ["Ga", 0.3333, 0.6667, 0.3703], ["Ga", 0.3333, 0.1667, 0.3703], ["Ga", 0.5, 0.5, 0.3703], ["Ga", 0.6667, 0.8333, 0.3703], ["Ga", 0.5, 0.0, 0.3703], ["Ga", 0.6667, 0.3333, 0.3703], ["Ga", 0.8333, 0.6667, 0.3703], ["Ga", 0.8333, 0.1667, 0.3703], ["N", 0.1667, 0.6667, 0.3569], ["N", 0.3333, 1.0, 0.3569], ["N", 0.1667, 0.1667, 0.3569], ["N", 0.3333, 0.5, 0.3569], ["N", 0.5, 0.8333, 0.3569], ["N", 0.5, 0.3333, 0.3569], ["N", 0.6667, 0.6667, 0.3569], ["N", 0.8333, 1.0, 0.3569], ["N", 0.6667, 0.1667, 0.3569], ["N", 0.8333, 0.5, 0.3569], ["N", 0.0, 0.8333, 0.3569], ["N", 1.0, 0.3333, 0.3569], ["H", 0.3333, 1.0, 0.3355], ["H", 0.1667, 0.1667, 0.3355], ["H", 0.3333, 0.5, 0.3355], ["H", 0.5, 0.8333, 0.3355], ["H", 0.6667, 0.6667, 0.3355], ["H", 0.6667, 0.1667, 0.3355], ["H", 0.8333, 0.5, 0.3355], ["H", 0.0, 0.8333, 0.3355], ["H", 1.0, 0.3333, 0.3355], ["Ga", 0.0042, 0.5062, 0.9994], ["Ga", 0.1708, 0.8361, 0.9993], ["Ga", 0.0063, 0.0021, 0.9985], ["Ga", 0.1618, 0.3357, 0.9979], ["Ga", 0.3334, 0.6719, 0.9991], ["Ga", 0.334, 0.1712, 0.0023], ["Ga", 0.5038, 0.5073, 0.0018], ["Ga", 0.6671, 0.8383, 0.0003], ["Ga", 0.504, 0.008, 0.9993], ["Ga", 0.6677, 0.3365, 0.0005], ["Ga", 0.8363, 0.6705, 0.0016], ["Ga", 0.8347, 0.1747, 0.9991], ["N", 0.1686, 0.6703, 0.014], ["N", 0.336, 0.0047, 0.0133], ["N", 0.1661, 0.1716, 0.013], ["N", 0.3329, 0.5027, 0.012], ["N", 0.5012, 0.8388, 0.0128], ["N", 0.5029, 0.3396, 0.0144], ["N", 0.6697, 0.6731, 0.0143], ["N", 0.838, 0.0058, 0.0113], ["N", 0.6697, 0.1725, 0.0142], ["N", 0.8351, 0.5028, 0.013], ["N", 0.0036, 0.8362, 0.0135], ["N", 0.9999, 0.3381, 0.0137], ["Ga", 0.1667, 0.6669, 0.0543], ["Ga", 0.3337, 0.9999, 0.0542], ["Ga", 0.1658, 0.1676, 0.0541], ["Ga", 0.3322, 0.5, 0.0537], ["Ga", 0.4997, 0.834, 0.0539], ["Ga", 0.5009, 0.3342, 0.0549], ["Ga", 0.6672, 0.6677, 0.0549], ["Ga", 0.8346, 0.0014, 0.0534], ["Ga", 0.6673, 0.1673, 0.0544], ["Ga", 0.834, 0.4999, 0.0542], ["Ga", 0.0012, 0.8341, 0.0542], ["Ga", 0.9999, 0.334, 0.054], ["N", 0.0, 0.5, 0.0678], ["N", 0.1667, 0.8333, 0.0678], ["N", 0.0, 0.0, 0.0678], ["N", 0.1667, 0.3333, 0.0678], ["N", 0.3333, 0.6667, 0.0678], ["N", 0.3333, 0.1667, 0.0678], ["N", 0.5, 0.5, 0.0678], ["N", 0.6667, 0.8333, 0.0678], ["N", 0.5, 0.0, 0.0678], ["N", 0.6667, 0.3333, 0.0678], ["N", 0.8333, 0.6667, 0.0678], ["N", 0.8333, 0.1667, 0.0678], ["Ga", 0.0, 0.5, 0.1089], ["Ga", 0.1667, 0.8333, 0.1089], ["Ga", 0.0, 0.0, 0.1089], ["Ga", 0.1667, 0.3333, 0.1089], ["Ga", 0.3333, 0.6667, 0.1089], ["Ga", 0.3333, 0.1667, 0.1089], ["Ga", 0.5, 0.5, 0.1089], ["Ga", 0.6667, 0.8333, 0.1089], ["Ga", 0.5, 0.0, 0.1089], ["Ga", 0.6667, 0.3333, 0.1089], ["Ga", 0.8333, 0.6667, 0.1089], ["Ga", 0.8333, 0.1667, 0.1089], ["N", 0.1667, 0.6667, 0.1223], ["N", 0.3333, 1.0, 0.1223], ["N", 0.1667, 0.1667, 0.1223], ["N", 0.3333, 0.5, 0.1223], ["N", 0.5, 0.8333, 0.1223], ["N", 0.5, 0.3333, 0.1223], ["N", 0.6667, 0.6667, 0.1223], ["N", 0.8333, 1.0, 0.1223], ["N", 0.6667, 0.1667, 0.1223], ["N", 0.8333, 0.5, 0.1223], ["N", 0.0, 0.8333, 0.1223], ["N", 1.0, 0.3333, 0.1223], ["Ga", 0.1667, 0.6667, 0.1633], ["Ga", 0.3333, 1.0, 0.1633], ["Ga", 0.1667, 0.1667, 0.1633], ["Ga", 0.3333, 0.5, 0.1633], ["Ga", 0.5, 0.8333, 0.1633], ["Ga", 0.5, 0.3333, 0.1633], ["Ga", 0.6667, 0.6667, 0.1633], ["Ga", 0.8333, 1.0, 0.1633], ["Ga", 0.6667, 0.1667, 0.1633], ["Ga", 0.8333, 0.5, 0.1633], ["Ga", 0.0, 0.8333, 0.1633], ["Ga", 1.0, 0.3333, 0.1633], ["N", 0.0, 0.5, 0.1767], ["N", 0.1667, 0.8333, 0.1767], ["N", 0.0, 0.0, 0.1767], ["N", 0.1667, 0.3333, 0.1767], ["N", 0.3333, 0.6667, 0.1767], ["N", 0.3333, 0.1667, 0.1767], ["N", 0.5, 0.5, 0.1767], ["N", 0.6667, 0.8333, 0.1767], ["N", 0.5, 0.0, 0.1767], ["N", 0.6667, 0.3333, 0.1767], ["N", 0.8333, 0.6667, 0.1767], ["N", 0.8333, 0.1667, 0.1767], ["Ga", 0.0, 0.5, 0.2177], ["Ga", 0.1667, 0.8333, 0.2177], ["Ga", 0.0, 0.0, 0.2177], ["Ga", 0.1667, 0.3333, 0.2177], ["Ga", 0.3333, 0.6667, 0.2177], ["Ga", 0.3333, 0.1667, 0.2177], ["Ga", 0.5, 0.5, 0.2177], ["Ga", 0.6667, 0.8333, 0.2177], ["Ga", 0.5, 0.0, 0.2177], ["Ga", 0.6667, 0.3333, 0.2177], ["Ga", 0.8333, 0.6667, 0.2177], ["Ga", 0.8333, 0.1667, 0.2177], ["N", 0.1667, 0.6667, 0.2311], ["N", 0.3333, 1.0, 0.2311], ["N", 0.1667, 0.1667, 0.2311], ["N", 0.3333, 0.5, 0.2311], ["N", 0.5, 0.8333, 0.2311], ["N", 0.5, 0.3333, 0.2311], ["N", 0.6667, 0.6667, 0.2311], ["N", 0.8333, 1.0, 0.2311], ["N", 0.6667, 0.1667, 0.2311], ["N", 0.8333, 0.5, 0.2311], ["N", 0.0, 0.8333, 0.2311], ["N", 1.0, 0.3333, 0.2311], ["H", 0.3333, 1.0, 0.2525], ["H", 0.1667, 0.1667, 0.2525], ["H", 0.3333, 0.5, 0.2525], ["H", 0.5, 0.8333, 0.2525], ["H", 0.6667, 0.6667, 0.2525], ["H", 0.6667, 0.1667, 0.2525], ["H", 0.8333, 0.5, 0.2525], ["H", 0.0, 0.8333, 0.2525], ["H", 1.0, 0.3333, 0.2525], ["O", 0.7075, 0.2545, 0.6891], ["Ta", 0.4199, 0.2685, 0.8815], ["O", 0.9962, 0.104, 0.6692], ["O", 0.8338, 0.3312, 0.9183], ["O", 0.5405, 0.0538, 0.9624], ["O", 0.6361, 0.0668, 0.7814], ["O", 0.8283, 0.2096, 0.9609], ["O", 0.658, 0.6521, 0.6949], ["O", 0.3602, 0.3263, 0.9137], ["O", 0.0114, 0.8364, 0.7651], ["O", 0.832, 0.5517, 0.7227], ["Ta", 0.4847, 0.3435, 0.9433], ["O", 0.048, 0.3363, 0.6914], ["Ta", 0.1009, 0.6552, 0.647], ["O", 0.8869, 0.8188, 0.6635], ["O", 0.944, 0.3981, 0.743], ["Ta", 0.0468, 0.9141, 0.926], ["O", 0.3838, 0.0913, 0.8687], ["O", 0.395, 0.8003, 0.7891], ["O", 0.7484, 0.8981, 0.7539], ["O", 0.3641, 0.5434, 0.8746], ["O", 0.0291, 0.15, 0.7414], ["Ta", 0.0697, 0.1776, 0.8752], ["O", 0.1177, 0.0571, 0.8988], ["O", 0.2861, 0.799, 0.6665], ["O", 0.4945, 0.5763, 0.8318], ["O", 0.4603, 0.0891, 0.6798], ["Ta", 0.5815, 0.885, 0.774], ["O", 0.0474, 0.4637, 0.6452], ["O", 0.3029, 0.8914, 0.8308], ["Si", 0.0108, 0.9751, 0.6564], ["O", 0.5352, 0.5185, 0.9621], ["O", 0.9158, 0.846, 0.7186], ["O", 0.6148, 0.5762, 0.9103], ["O", 0.0215, 0.5216, 0.9609], ["O", 0.4568, 0.3439, 0.6752], ["O", 0.4255, 0.6188, 0.6678], ["O", 0.5312, 0.1404, 0.8238], ["O", 0.6596, 0.8163, 0.9615], ["O", 0.1756, 0.841, 0.625], ["Si", 0.2668, 0.7604, 0.8109], ["O", 0.8655, 0.1869, 0.6278], ["O", 0.7301, 0.7465, 0.8545], ["O", 0.5789, 0.9206, 0.6771], ["O", 0.2939, 0.6665, 0.624], ["Si", 0.8344, 0.4597, 0.749], ["O", 0.9457, 0.9954, 0.793], ["O", 0.4019, 0.1006, 0.7673], ["O", 0.0827, 0.3348, 0.852], ["O", 0.5119, 0.9461, 0.8628], ["Ta", 0.9585, 0.2563, 0.724], ["Ta", 0.3119, 0.9901, 0.651], ["O", 0.5209, 0.648, 0.7721], ["Ta", 0.6108, 0.3063, 0.6645], ["Ta", 0.4703, 0.502, 0.7959], ["O", 0.1381, 0.5366, 0.9153], ["Ta", 0.5379, 0.5333, 0.6658], ["O", 0.6454, 0.3343, 0.9611], ["O", 0.7857, 0.1126, 0.7149], ["O", 0.6895, 0.3172, 0.7551], ["O", 0.5404, 0.2498, 0.9138], ["Ta", 0.8477, 0.6912, 0.6951], ["O", 0.0165, 0.2402, 0.9056], ["O", 0.3519, 0.1355, 0.6263], ["Si", 0.5184, 0.8973, 0.8948], ["O", 0.1689, 0.3146, 0.6269], ["O", 0.0008, 0.6651, 0.6763], ["O", 0.8782, 0.5599, 0.7764], ["O", 0.5468, 0.5223, 0.627], ["O", 0.4605, 0.9579, 0.6278], ["O", 0.7172, 0.5023, 0.6667], ["O", 0.5728, 0.7847, 0.8934], ["O", 0.8237, 0.6728, 0.9626], ["O", 0.1189, 0.3311, 0.9607], ["Ta", 0.2138, 0.7141, 0.9349], ["O", 0.8986, 0.7516, 0.8137], ["O", 0.5992, 0.8068, 0.6252], ["O", 0.2765, 0.4065, 0.8034], ["O", 0.3672, 0.8278, 0.9106], ["O", 0.3212, 0.6838, 0.9612], ["Ta", 0.707, 0.7058, 0.9409], ["O", 0.2451, 0.6243, 0.8292], ["Ta", 0.454, 0.7857, 0.648], ["Ta", 0.2604, 0.4711, 0.8411], ["O", 0.5521, 0.4304, 0.8659], ["O", 0.5272, 0.9349, 0.7343], ["O", 0.9351, 0.0309, 0.8521], ["O", 0.1201, 0.7187, 0.7966], ["O", 0.6517, 0.2936, 0.6277], ["Ta", 0.5557, 0.2044, 0.7848], ["O", 0.5341, 0.3739, 0.7918], ["O", 0.0404, 0.9861, 0.961], ["O", 0.1584, 0.9896, 0.6685], ["O", 0.0196, 0.9946, 0.6234], ["O", 0.9621, 0.6092, 0.6166], ["Ta", 0.5936, 0.0469, 0.703], ["O", 0.8564, 0.8337, 0.9171], ["O", 0.6803, 0.8709, 0.808], ["O", 0.0916, 0.7822, 0.9139], ["O", 0.35, 0.2061, 0.9641], ["Si", 0.437, 0.0185, 0.846], ["Ta", 0.8389, 0.883, 0.825], ["Ta", 0.6685, 0.1858, 0.9363], ["O", 0.6315, 0.0401, 0.9106], ["Ta", 0.5673, 0.6255, 0.8743], ["O", 0.1846, 0.8327, 0.9614], ["Ta", 0.9358, 0.954, 0.7538], ["Ta", 0.0218, 0.2737, 0.6504], ["O", 0.2631, 0.2663, 0.861], ["Ta", 0.0104, 0.3738, 0.9356], ["Si", 0.9782, 0.7179, 0.7883]]}, "definitions": "The barrier for holes is the channel's valence edge less the insulator's, and that for electrons is the insulator's conduction edge less the channel's. By our own rule, the glass's valence edge passes over one filled level for every 20 anions, which in oxides usually puts it 0.2 to 0.7 eV under the highest, and with nitrogen can put it further. Its conduction edge passes over up to as many empty levels that are spread over fewer than ten atoms.", "run_times": ["r²SCAN and HSE06 on the channel's crystal (4 atoms): 11 s on 16 vCPUs (Intel Xeon).", "melt, quench and vibrations of the glass with PET-MAD, 6 runs (102 atoms): 1,055 to 2,287 s each on 4 vCPUs (AMD EPYC, Intel Xeon).", "r²SCAN relaxation of the glass in the DFT code, 6 runs (102 atoms): 179 to 364 s each on 16 vCPUs (AMD EPYC, Intel Xeon).", "levels of the glass in the DFT code, once with HSE06 and twice with dielectric-dependent PBE0, 6 runs (102 atoms): 189 to 661 s each on 16 vCPUs (AMD EPYC, Intel Xeon).", "melt and quench of the insulator on the channel with PET-MAD, 10 runs (279 atoms): 1,370 to 1,750 s each on 16 vCPUs (AMD EPYC).", "r²SCAN relaxation of the stack in the DFT code, 10 runs (369 atoms): 388 to 799 s each on 16 vCPUs (AMD EPYC, Intel Xeon)."]}